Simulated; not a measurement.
{"formula": "RbFeHfS3", "space_group": "P-1", "property": "orbital make-up of the electronic states", "method": {"name": "r²SCAN, with Löwdin's projections of the states", "program": "our DFT code", "known_error": "In our tests on 61 crystals, our DFT code and VASP agreed within 0.05 eV on a centre and 1 point on a share nine times in ten, but another choice of orbitals often changes a share by 10 to 60% of itself, and typically moves a centre by 0.1 eV, or by 0.3 for an early metal's d and 0.7 for a metal's p."}, "notes": ["Our DFT code projects the states on free atoms' orbitals, made orthogonal by Löwdin's method, and our own script averages over energy, so counts and shares are approximate.", "A shell's centre is the mean energy of the middle 80% of its filled states, over all its element's atoms, and its marks are the means around their 10% and 90% points. Its count includes its share of the bonds, so a formally empty shell has one too.", "Energies are from the valence-band top, and states are counted down to −12 eV, or −17 for Rb 4p, Hf 5d and S 3p. A shell may have gaps between its marks, so its centre is a mean and needn't be a level. Weight in a distant band can pull a mark far out, and the centre too.", "The shares of the highest filled and the lowest empty state are means over any states that are degenerate with them. Those within 0.3 eV can differ, since a flatter band nearby can outweigh that state.", "The rest of the states lies in shells that aren't named, such as most elements' outer s, or in no orbital, as between the atoms. Most metals' empty p shells aren't projected on, so their neighbours' counts and shares take in part of that weight.", "These states are calculated without spin–orbit coupling, which would split Hf 5d and Rb 4p.", "The remaining notes are on the crystal's structure and ground state.", "r²SCAN's large moments can open a gap in a chalcogenide or pnictide of Fe, Co or Ni that is really a metal, as FeSe is, though a real gap may also be over twice as wide.", "r²SCAN can choose the wrong magnetic order, or give one to a crystal that really has none.", "r²SCAN puts the magnetic metals Cr, Fe and Co too low in energy beside many of their compounds, so this crystal's energy above the hull may be too high."], "caution": "The crystal's structure or ground state is in some doubt; see the notes after the results.", "structure": {"cell": {"a": 7.439, "b": 8.779, "c": 9.406, "alpha": 113.92, "beta": 90.35, "gamma": 90.2}, "sites": [["Rb", "2i", 0.1229, 0.2755, 0.2529], ["Rb", "2i", 0.3756, 0.7245, 0.7492], ["Fe", "2i", 0.1078, 0.4216, 0.9044], ["Fe", "2i", 0.3645, 0.5933, 0.1069], ["Hf", "2i", 0.1254, 0.8106, 0.3366], ["Hf", "2i", 0.3854, 0.1814, 0.6578], ["S", "2i", 0.1255, 0.7224, 0.042], ["S", "2i", 0.1276, 0.9748, 0.6432], ["S", "2i", 0.1299, 0.3738, 0.6427], ["S", "2i", 0.3733, 0.6254, 0.3644], ["S", "2i", 0.3742, 0.0297, 0.3561], ["S", "2i", 0.3742, 0.3005, 0.9545]], "relaxed_in": "r²SCAN", "starting_structure": "a calculated one from the Alexandria database"}, "values": {"filled_shells": {"Rb 4p": {"electrons_per_atom": 6.0, "centre_eV": -11.94, "lower_mark_eV": -12.3, "upper_mark_eV": -11.8}, "Fe 3d": {"electrons_per_atom": 6.6, "centre_eV": -2.61, "lower_mark_eV": -5.0, "upper_mark_eV": -0.5}, "Hf 5d": {"electrons_per_atom": 2.8, "centre_eV": null, "lower_mark_eV": null, "upper_mark_eV": -0.9}, "S 3p": {"electrons_per_atom": 4.8, "centre_eV": -3.95, "lower_mark_eV": -5.7, "upper_mark_eV": -2.0}}, "shares_within_0.3_eV_of_the_valence_band_top_percent": {"Fe 3d": 61, "Hf 5d": 20, "S 3p": 13, "the rest": 5}, "shares_within_0.3_eV_of_the_conduction_band_bottom_percent": {"Hf 5d": 48, "Fe 3d": 30, "S 3p": 12, "the rest": 10}, "shares_of_the_highest_filled_state_percent": {"Fe 3d": 64, "Hf 5d": 17, "S 3p": 13, "the rest": 5}, "shares_of_the_lowest_empty_state_percent": {"Hf 5d": 56, "Fe 3d": 20, "S 3p": 11, "the rest": 12}}, "ground_state": {"method": "r²SCAN", "program": "our DFT code", "energy_above_hull_meV_per_atom": 6, "magnetic_order": "antiferromagnetic"}, "notes_on_the_results": {"notes": ["Part of Hf 5d lies far down, among the s bands, which pull its lower mark down to −11.9 eV, and can pull its centre too, which comes out at −4.51 eV, so neither is given as a value.", "The highest energy at which Rb 4p holds most of the states is −11.68 eV, and the next band begins 5.35 eV above that.", "The remaining notes are on the crystal's structure and ground state.", "The crystal's relaxation began in space group P2_1/m with 12 atoms in the primitive cell, and didn't keep that symmetry.", "The pattern of the opposed spins is in doubt, since the order that was lowest in rougher runs seems to lack a change of structure by which the ground state gained."]}, "run_times": {"this_property": ["Our DFT code, r²SCAN single point with density of states (48 atoms, 36 k-points, 252-point k-mesh for the density of states, spin-polarised): 20 min on 16 vCPUs (Intel Xeon)."]}}